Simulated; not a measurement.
{"formula": "Fr2TlLuF6", "space_group": "Fm-3m", "property": "refractive index and optical absorption", "method": {"name": "r²SCAN with spin–orbit coupling, by independent particles, with the shift that would give HSE06's gap without the coupling, and without excitons, local fields or phonons", "program": "dft", "known_error": "In our tests it missed 15 measured gaps of compounds of Tl, Pb or Bi by 0.4 eV on average, mostly too low, and eight refractive indices were 4% too high."}, "notes": ["Each transition is smeared by 0.1 eV, which limits how well an onset is placed.", "r²SCAN puts lutetium's filled 4f level too high, so it may form the valence top here or mix into it, where a real crystal's doesn't.", "In our tests on five halides of Tl or Pb, HSE06's gap with the coupling was 0.4 to 1.0 eV narrower than the measured one.", "The remaining notes are on the crystal's structure and ground state.", "Nearly all the compounds of Fr from which the hull is built are copies of like elements' compounds, so a missing competing phase is likelier than usual.", "Without spin–orbit coupling, the gap in r²SCAN of a halide of Tl or Pb is typically about 10% too narrow.", "With spin–orbit coupling a gap in r²SCAN is usually too narrow, so it needn't be nearer the real one than the gap without."], "structure": {"cell": {"a": 9.627}, "sites": [["Fr", "8c", 0.25, 0.25, 0.25], ["Tl", "4a", 0, 0, 0], ["Lu", "4b", 0.5, 0.5, 0.5], ["F", "24e", 0.2789, 0, 0]], "relaxed_in": "r²SCAN", "starting_structure": "a guess, made by putting other elements into another crystal's structure, with its cell estimated from like compounds, by learned potentials and a fit to DFT's volumes"}, "values": {"refractive_index_at_long_wavelengths": 1.63, "electronic_permittivity": 2.67, "refractive_index_at_589_nm": 1.65, "abbe_number": 45, "onset_of_direct_absorption_at_1_per_μm_eV": 5.81, "onset_above_band_gap_eV": 0.19, "onset_of_direct_absorption_at_10_per_μm_eV": 5.82, "direct_absorption_at_589_nm_per_μm": 0, "efficiency_of_an_ideal_solar_cell_0.5_μm_thick_by_direct_absorption_percent": 0.0}, "ground_state": {"method": "r²SCAN", "program": "dft", "energy_above_hull_meV_per_atom": 0, "magnetic_order": "none"}, "notes_on_the_results": {"notes": ["Every transition is moved up by 0.80 eV, which without the coupling would make the least direct gap 6.32 eV, as in HSE06. The coupling narrows r²SCAN's least direct gap by 0.52 eV, to 5.01 eV, which the shift makes 5.81 eV. It narrows r²SCAN's band gap by 0.35 eV, and the same change turns the 5.97 eV in HSE06 into 5.62 eV.", "Up to 13 eV, the mean ε₂, smoothed by 0.1 eV, has 6 peaks, of which the lowest in energy and the most prominent are 1.4 at 6.0 eV, 2.1 at 6.6 eV, 1.7 at 7.3 eV and 3.2 at 11.4 eV.", "Without the coupling, by the same functional and shift, absorption would reach 1 per μm at 6.32 eV, which is 0.35 eV above its band gap of 5.97 eV; the index at 589 nm would be 1.64; the Abbe number would be 48.7; a film's efficiency would be 0.0%.", "HSE06's own gap with the coupling is 5.74 eV, where this spectrum takes 5.62."]}, "run_times": {"this_property": ["r²SCAN single point (10 atoms, 4×4×4 k-mesh): 15 s on 4 vCPUs (Intel Xeon).", "HSE06 single point with band energies (10 atoms, 3×3×3 k-mesh, bands at 4 k-points): 12 s on 16 vCPUs (Intel Xeon).", "r²SCAN+SOC single point with band energies (10 atoms, 4×4×4 k-mesh, with a search for the band edges over many further k-points): 1.7 min on 16 vCPUs (Intel Xeon).", "r²SCAN+SOC single point with independent-particle optics (10 atoms, 4×4×4 k-mesh, 24×24×24 k-mesh for the optics, 102 empty bands): 89 min on 16 vCPUs (Intel Xeon).", "r²SCAN single point with independent-particle optics (10 atoms, 4×4×4 k-mesh, 24×24×24 k-mesh for the optics, 51 empty bands): 3.2 min on 16 vCPUs (Intel Xeon).", "r²SCAN single point with independent-particle optics (10 atoms, 4×4×4 k-mesh, 51 empty bands, k·p interpolation between the k-points): 79 s on 4 vCPUs (Intel Xeon).", "Together these used 25 vCPU-hours."]}}